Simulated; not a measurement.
{"formula": "ScInSe2", "space_group": "R3m", "property": "Seebeck coefficient against doping and temperature", "of": {"carriers": "electrons"}, "method": {"name": "Boltzmann equation at a constant relaxation time, on HSE06's bands with spin–orbit coupling, as our own script fitted them to its levels and r²SCAN's", "program": "The DFT code and BoltzTraP2 26.3.1", "known_error": "In our tests on five undoped semimetals at 300 K, it had the wrong sign in two, and missed the measured coefficients by 8 to 79 μV/K, while it gave another, Fe₂VAl, a false gap of about 1 eV. In later tests with the DFT code on ScAs and WSi₂, whose bands overlap by over 1 eV, it had the right signs, and missed their small coefficients by up to 7 μV/K. In our tests on 16 doped crystals with gaps under 1 eV in r²SCAN, it missed 66 measured coefficients by 20 μV/K in the median, and nine in ten by under 70."}, "notes": ["BoltzTraP2 interpolated the bands from 333 k-points that symmetry leaves distinct, and misses further points near the edges by about 1 meV.", "The undoped values hang on the gap, and the coefficient above all on the assumption that electrons and holes have the same relaxation time. At 300 K they hold only for a perfect crystal, since a real one's defects can outnumber so few carriers.", "Each mass is that of one parabolic band with as many electrons and the same conductivity or Seebeck coefficient. Those are of the electrons alone, and count the undoped crystal's own among them.", "The values without an axis are for grains of all orientations side by side.", "While one sign of carrier conducts, the coefficient depends on how the relaxation time changes with energy, and not on its length. The second set of values has scattering in proportion to the density of states, which in doped crystals missed measurements by more, nearly always falling short, and sometimes had the wrong sign.", "Doping only moves the Fermi level in the static crystal's bands, which is crude at 10²¹ per cm³. Phonon drag and polarons are left out, and whether the crystal can be so doped or so heated isn't calculated."], "caution": "Some of these results are doubtful; see the notes after them.", "structure": {"cell": {"a": 3.869, "c": 23.192}, "sites": [["Sc", "3a", 0, 0, 0], ["In", "3a", 0, 0, 0.168], ["Se", "3a", 0, 0, 0.3999], ["Se", "3a", 0, 0, 0.6007]], "relaxed_in": "r²SCAN+rVV10", "starting_structure": "a calculated one from the Alexandria database"}, "values": {"net_doping_per_cm3": [1e+18, 1e+19, 1e+20, 1e+21], "seebeck_coefficient_microvolt_per_K": {"300 K": [-513, -318, -141, -56], "600 K": [-125, -405, -240, -105], "900 K": [41, -145, -297, -142]}, "seebeck_coefficient_with_scattering_by_density_of_states_microvolt_per_K": {"300 K": [-454, -262, -89, 12], "600 K": [300, -177, -154, -15], "900 K": [230, 226, -117, -58]}, "seebeck_coefficient_by_axis_microvolt_per_K": {"a": {"300 K": [-518, -322, -147, -66], "600 K": [-270, -427, -254, -119], "900 K": [-84, -267, -318, -157]}, "c": {"300 K": [-508, -312, -134, -32], "600 K": [22, -369, -216, -69], "900 K": [148, 2, -253, -102]}}, "conductivity_over_relaxation_time_1e18_per_ohm_m_s": {"300 K": [0.075, 0.74, 7.0, 44], "600 K": [0.18, 0.61, 5.6, 39], "900 K": [1.0, 1.0, 4.4, 34]}, "conductivity_over_relaxation_time_by_axis_1e18_per_ohm_m_s": {"a": {"300 K": [0.066, 0.65, 6.3, 45], "600 K": [0.13, 0.56, 5.3, 41], "900 K": [0.72, 0.84, 4.5, 37]}, "c": {"300 K": [0.093, 0.92, 8.5, 40], "600 K": [0.27, 0.7, 6.1, 33], "900 K": [1.7, 1.4, 4.3, 27]}}, "undoped_seebeck_coefficient_microvolt_per_K": {"300 K": 108, "600 K": 65, "900 K": 60}, "undoped_seebeck_coefficient_with_scattering_by_density_of_states_microvolt_per_K": {"300 K": 571, "600 K": 317, "900 K": 228}, "undoped_seebeck_coefficient_by_axis_microvolt_per_K": {"a": {"300 K": -109, "600 K": -80, "900 K": -60}, "c": {"300 K": 273, "600 K": 180, "900 K": 159}}, "undoped_conductivity_over_relaxation_time_1e18_per_ohm_m_s": {"300 K": 0.0021, "600 K": 0.19, "900 K": 1.1}, "undoped_conductivity_over_relaxation_time_by_axis_1e18_per_ohm_m_s": {"a": {"300 K": 0.0013, "600 K": 0.12, "900 K": 0.72}, "c": {"300 K": 0.0035, "600 K": 0.31, "900 K": 1.8}}, "undoped_carriers_of_each_sign_per_cm3": {"300 K": 1e+16, "600 K": 1e+18, "900 K": 6.9e+18}, "fermi_level_above_the_conduction_band_bottom_eV": {"300 K": [-0.09, -0.03, 0.05, 0.21], "600 K": [-0.22, -0.13, 0.0, 0.18], "900 K": [-0.28, -0.23, -0.07, 0.15]}, "conductivity_mass_in_electron_masses": {"300 K": [0.38, 0.38, 0.4, 0.65], "600 K": [0.47, 0.48, 0.5, 0.73], "900 K": [0.62, 0.62, 0.65, 0.83]}, "seebeck_mass_in_electron_masses": {"300 K": [1.2, 1.2, 1.2, 1.9], "600 K": [1.4, 1.4, 1.5, 1.9], "900 K": [1.6, 1.6, 1.7, 1.9]}, "highest_power_factor_over_relaxation_time_1e10_W_per_m_K2_s": {"300 K": 14, "600 K": 43, "900 K": 69}, "doping_at_that_power_factor_per_cm3": {"300 K": 6e+20, "600 K": 6e+20, "900 K": 8e+20}, "seebeck_coefficient_at_that_power_factor_microvolt_per_K": {"300 K": -66, "600 K": -126, "900 K": -154}, "with_a_coefficient_of_at_least_100_microvolt_per_K": {"highest_power_factor_over_relaxation_time_1e10_W_per_m_K2_s": {"300 K": 14}, "doping_at_that_power_factor_per_cm3": {"300 K": 1e+20}, "seebeck_coefficient_at_that_power_factor_microvolt_per_K": {"300 K": -130}}, "gap_of_these_bands_eV": 0.36}, "ground_state": {"method": "r²SCAN+rVV10", "program": "dft", "energy_above_hull_meV_per_atom": 46, "magnetic_order": "none"}, "notes_on_the_results": {"notes": ["The bands are r²SCAN's, corrected by a fit to HSE06's own levels at 53 k-points. Near the edges the fit misses a point that is left out of it by about 3 meV, on average.", "The bands have a gap of 0.36 eV, against a gap of 0.06 eV in r²SCAN with spin–orbit coupling.", "Within 0.3 eV of their bottom, the conduction bands have minima at the zone-boundary point k = (0, 0.5, 1) (3 valleys), at a point near k = (0.31, 0.31, 1.48) (6 valleys, with one spin, 0.15 eV higher) and at a point near k = (0.31, 0.31, 1.5) (6 valleys, with one spin, 0.29 eV higher). Here k is in the reciprocal axes of the conventional cell. Valleys with a barrier of under 15 meV between them count as one. Where the coupling parts the spins, a valley that is named for a point may lie beside it.", "The undoped crystal's own electrons and holes change the coefficient by 10 μV/K or more up to 10¹⁹ per cm³ at 600 K and up to 10²⁰ at 900 K, and the second set's often at heavier doping and lower temperature too. Those values, of which some even have their sign reversed, hang on the gap, and on giving electrons and holes the same relaxation time.", "The highest power factor is sought among the dopings of 10¹⁷ to 10²¹ per cm³ that give the coefficient the carriers' own sign, and leave the Fermi level within 0.5 eV of the gap. At 300 K its coefficient is under 100 μV/K in size, so the carriers' own conduction of heat would leave a poor thermoelectric.", "The remaining notes are on the crystal's structure and ground state.", "Another structure of this formula, one built by analogy with a form of TlScSe₂, in space group R-3m, lies 10 meV per atom below the crystal.", "In r²SCAN+rVV10, a gap as narrow as this crystal's is often half the real one, or less."]}, "run_times": {"this_property": ["r²SCAN single point, 3 runs (4 atoms): from 7 s (100 k-points) to 36 s (2,646 k-points) on 4 vCPUs (AMD EPYC), summing to 52 s.", "r²SCAN single point with band energies, 3 runs (4 atoms, 256 k-points): from 11 s (bands at 19 k-points) to 20 s (bands at 151 k-points) on 4 vCPUs (AMD EPYC), summing to 43 s.", "r²SCAN+SOC single point with band energies, 6 runs (4 atoms, 242 k-points): from 18 s (bands at 23 k-points) to 38 s (bands at 50 k-points) on 4 vCPUs (AMD EPYC), summing to 2.6 min.", "r²SCAN+SOC single point with band energies, 2 runs (4 atoms, 242 k-points): 10 s (bands at 114 k-points) and 20 s (bands at 104 k-points) on 16 vCPUs (AMD EPYC).", "Gaussian-process model of a hybrid's correction to the bands, 3 runs: 2 s each on 4 vCPUs (AMD EPYC), summing to 6 s.", "HSE06+SOC single point with band energies, 2 runs (4 atoms, 81 k-points, light settings): 73 s (bands at 23 k-points) and 92 s (bands at 18 k-points) on 16 vCPUs (AMD EPYC).", "BoltzTraP2, band interpolation and Boltzmann transport (4 atoms, 6 bands, 333 irreducible k-points): 23 s on 4 vCPUs (AMD EPYC).", "BoltzTraP2, band interpolation and search for valleys (4 atoms, 6 bands, 333 irreducible k-points): 21 s on 4 vCPUs (AMD EPYC).", "Together these used 72 vCPU-minutes."]}}